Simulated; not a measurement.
{"formula": "RhIr2B2", "space_group": "P2_1/m", "property": "electric field gradients and quadrupole couplings", "method": {"name": "r²SCAN", "program": "dft", "known_error": "These runs use's own PAW data, which differ from the ground state's."}, "notes": ["The gradients are for atoms at rest. Vzz is the tensor's principal value of largest size. A coupling is the size of eQVzz/h, for the isotope's tabulated quadrupole moment Q (Stone, IAEA, INDC(NDS)-0833, 2021). A site's number counts its element's sites in the structure's order.", "Spin–orbit coupling is left out, which can move the gradients at and beside Ir. In our tests it moved some heavy elements' by next to nothing, and Bi's in Bi₂Se₃ by over half."], "caution": "Some of these results are doubtful; see the notes after them.", "values": {"sites": {"Rh": {"Vzz_1e21_V_per_m2": 1.3, "asymmetry": 0.78}, "Ir1": {"Vzz_1e21_V_per_m2": -15.7, "asymmetry": 0.39, "Vzz_axis": "towards a neighbouring B", "isotope": "191Ir", "quadrupole_coupling_size_MHz": 310, "highest_NQR_line_MHz": 159}, "Ir2": {"Vzz_1e21_V_per_m2": -14.4, "asymmetry": 0.02, "Vzz_axis": "along a", "isotope": "191Ir", "quadrupole_coupling_size_MHz": 285, "highest_NQR_line_MHz": 142}, "B1": {"Vzz_1e21_V_per_m2": -0.58, "asymmetry": 0.59, "isotope": "11B", "quadrupole_coupling_size_MHz": 0.568, "highest_NQR_line_MHz": 0.3}, "B2": {"Vzz_1e21_V_per_m2": -0.32, "asymmetry": 0.59, "isotope": "11B", "quadrupole_coupling_size_MHz": 0.316, "highest_NQR_line_MHz": 0.167}}}, "structure": {"cell": {"a": 4.114, "b": 3.535, "c": 7.96, "beta": 99.6}, "sites": [["Rh", "2e", 0.2303, 0.25, 0.4629], ["Ir", "2e", 0.5386, 0.25, 0.7954], ["Ir", "2e", 0.9389, 0.25, 0.1423], ["B", "2e", 0.4003, 0.25, 0.0473], ["B", "2e", 0.9971, 0.25, 0.6795]], "relaxed_in": "r²SCAN", "starting_structure": "a calculated one from the Alexandria database"}, "ground_state": {"method": "r²SCAN", "program": "dft", "energy_above_hull_meV_per_atom": 91, "magnetic_order": "none"}, "notes_on_the_results": {"notes": ["By Löwdin's projections in the DFT code, Ir1's d orbitals hold 7.82 electrons, and dxy + dx²−y² − (dxz + dyz)/2 − dz² is +0.02, with z along the axis of Vzz; Ir2's d orbitals hold 7.84 electrons, and dxy + dx²−y² − (dxz + dyz)/2 − dz² is +0.11, with z along the axis of Vzz. These counts move charge from anions to cations, so they compare only between sites with like neighbours, and to about 0.03 electron. A positive imbalance makes Vzz more positive, but uneven p orbitals, which aren't counted, often outweigh it.", "The gradient at Ir1 and Ir2 is less sure than the known error says.", "At Rh, B1 and B2, a coarser mesh of k-points may change the gradient by up to a quarter, or by 0.04 × 10²¹ V/m² where it is small."]}, "run_times": {"this_property": ["r²SCAN single point with electric field gradients (10 atoms, 3,600 k-points): 62 s on 16 vCPUs (Intel Xeon).", "r²SCAN single point with electric field gradients on a coarser k-mesh as a check (10 atoms, 1,638 k-points): 28 s on 4 vCPUs (AMD EPYC).", "r²SCAN single point (10 atoms, 792 k-points): 19 s on 16 vCPUs (Intel Xeon).", "Together these used 23 vCPU-minutes."]}}